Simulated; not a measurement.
{"formula": "Cu3Au3Ga2", "space_group": "R32", "property": "optical response and colour of a metal", "method": {"name": "r²SCAN", "program": "dft", "known_error": "In our tests on 21 metals, its reflectance near 633 nm missed the measured one by 4 percentage points in the median, but by 19 to 28 in copper, TiN and AuAl₂, and in an earlier test by 38 in VN."}, "notes": ["The spectrum is that of independent particles, without local fields or spin–orbit coupling. The free electrons' damping isn't calculated, but taken as 0.1 eV. The transitions between bands are smeared by 0.1 eV, and their lifetimes, which would smooth peaks and dips, are left out.", "A reflectance is a flat surface's at normal incidence, and the colour is that of its mirror reflection in daylight. They and ε are means over polarisations. The film is free-standing and has that mean ε, and the sunlight is AM1.5G. The sphere is far smaller than the wavelength, and a value for a range is a mean over photon energy.", "r²SCAN puts the filled d bands of Cu and Au too high, so any transitions from them begin too low, in a true metal by some tenths of an eV.", "The lowest plasmon is taken as the first energy at which ε₁ rises through zero with an ε₂ under 2, or under 5 if that zero is sharp. The strongest peak of energy loss can lie far higher. Over 8 eV ε₁ often grazes zero, so the plasmon can be many eV wide, and another zero could have counted. Its energy hasn't been tested against measurement."], "structure": {"cell": {"a": 6.9, "c": 8.722}, "sites": [["Cu", "9d", 0.2234, 0, 0], ["Au", "9e", 0.7471, 0, 0.5], ["Ga", "6c", 0, 0, 0.2517]], "relaxed_in": "r²SCAN", "starting_structure": "a calculated one from the Alexandria database"}, "values": {"unscreened_plasma_energy_of_free_electrons_eV": 6.17, "polarisation_of_plasmon_and_onset": "none, as they are those of the mean ε", "lowest_plasmon_eV": 12.96, "interband_onset_eV": null, "reflectance_percent": {"450 nm": 64, "550 nm": 72, "633 nm": 72, "650 nm": 71}, "permittivity_at_633_nm": {"ε1": -18, "ε2": 30}, "interband_ε2": {"0.5 eV": 45, "0.75 eV": 39, "1 eV": 25, "1.25 eV": 31, "1.5 eV": 40, "2 eV": 28, "3 eV": 10, "5 eV": 5.8}, "plasmonic_quality_−ε1/ε2_at_633_nm": 0.58, "colour_CIELAB": {"L*": 88, "a*": -1, "b*": 6, "C*": 6}, "sunlight_absorbed_by_an_opaque_piece_percent": 31, "daylight_through_a_10_nm_film_percent": 18, "width_of_hyperbolic_range_eV": 0.0, "absorption_of_a_small_sphere_in_water_um2_per_um3": {"400 to 700 nm": 14, "700 to 1350 nm": 3.9}, "mean_interband_ε2_from_800_to_2500_nm": 35}, "ground_state": {"method": "r²SCAN", "program": "dft", "energy_above_hull_meV_per_atom": 85, "magnetic_order": "none"}, "notes_on_the_results": {"notes": ["The mean ε₁ first rises through zero at 1.24 eV, but with an ε₂ of 32 that is too damped to count as a plasmon. The lowest zero that is sharp, or has little loss, is the plasmon at 12.96 eV.", "Up to 8 eV, the mean ε₂ of the transitions between bands has a local peak of 40 at 1.6 eV. It is already over 1 at 0.3 eV, the lowest energy that is looked at, so no onset is given. A clear window, in which it stays under 1 just above the plasmon, is looked for only where the plasmon lies under 5 eV.", "At 633 nm, depending on the polarisation, it reflects 69% across c and 77% along c, a contrast of 7 points by the unrounded values.", "The absorption of a small sphere of it in water has no strong, clear peak between 0.5 and 5 eV, but rises to 86 μm² per μm³ by 5 eV. The sphere's plasmon needs ε₁ near −3.5 and a small ε₂.", "From 1.08 eV to 1.30 eV, ε₁ is negative for one polarisation and positive for another, and that is the widest of several such stretches. But to count as hyperbolic it has to be larger in size than ε₂ in both, and no such range is 0.05 eV wide. Within that stretch it comes nearest at 1.20 eV, where ε is −6.1 + 25i across c and 6.5 + 41i along c."]}, "run_times": {"this_property": ["r²SCAN single point with independent-particle optics (8 atoms, 500 k-points, 109 bands, k·p interpolation between the k-points): 72 s on 4 vCPUs (AMD EPYC)."]}}